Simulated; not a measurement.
{"formula": "Ba4Bi3F17", "space_group": "P1", "property": "surface energy and band edges", "of": {"face": "(1 1 1)", "terminations": ["F, with 3 F at 0.75 Å and 3 F at 0.86 Å beneath it as cut", "3 F, with 4 F at 0.13 Å beneath it as cut"]}, "method": {"name": "r²SCAN on a slab", "program": "dft"}, "notes": ["The slab's two sides differ, so its energy and stress are their means, and any pair of numbers is in the order of the terminations.", "The slab is bare and stoichiometric. A learned potential (PET-OMat) chose its cut.", "The values leave out spin–orbit coupling.", "The remaining notes are on the crystal's structure and ground state.", "Without spin–orbit coupling, the gap in r²SCAN of a compound of Pb, Bi or Po can be far wider than the real one, as it is in PbTe and Bi₂Te₃.", "With spin–orbit coupling a gap in r²SCAN is usually too narrow, so it needn't be nearer the real one than the gap without."], "caution": "Some of these results are doubtful; see the notes after them.", "structure": {"cell": {"a": 9.43, "b": 9.477, "c": 9.53, "alpha": 72.69, "beta": 72.76, "gamma": 72.93}, "sites": [["Ba", "1a", 0, 0, 0], ["Ba", "1a", 0.0394, 0.6259, 0.791], ["Ba", "1a", 0.1968, 0.9508, 0.3683], ["Ba", "1a", 0.2467, 0.5773, 0.1722], ["Ba", "1a", 0.3677, 0.2018, 0.9396], ["Ba", "1a", 0.4191, 0.8372, 0.7455], ["Ba", "1a", 0.5709, 0.1577, 0.3276], ["Ba", "1a", 0.6165, 0.7824, 0.1115], ["Bi", "1a", 0.1219, 0.2722, 0.5979], ["Bi", "1a", 0.4618, 0.5055, 0.5209], ["Bi", "1a", 0.6911, 0.425, 0.8978], ["Bi", "1a", 0.7808, 0.0663, 0.671], ["Bi", "1a", 0.8422, 0.7349, 0.4421], ["Bi", "1a", 0.9254, 0.3511, 0.2187], ["F", "1a", 0.0396, 0.0467, 0.6725], ["F", "1a", 0.0479, 0.8139, 0.2694], ["F", "1a", 0.0506, 0.5437, 0.5105], ["F", "1a", 0.0977, 0.1521, 0.1317], ["F", "1a", 0.1226, 0.2832, 0.3431], ["F", "1a", 0.1315, 0.4352, 0.0371], ["F", "1a", 0.171, 0.7472, 0.9208], ["F", "1a", 0.2314, 0.1038, 0.7955], ["F", "1a", 0.2624, 0.4039, 0.7012], ["F", "1a", 0.288, 0.7154, 0.6022], ["F", "1a", 0.3127, 0.8894, 0.0546], ["F", "1a", 0.3294, 0.0623, 0.5109], ["F", "1a", 0.3506, 0.3845, 0.413], ["F", "1a", 0.3827, 0.6791, 0.3189], ["F", "1a", 0.4477, 0.0321, 0.1936], ["F", "1a", 0.4831, 0.346, 0.0776], ["F", "1a", 0.5055, 0.4837, 0.7663], ["F", "1a", 0.5211, 0.6265, 0.9786], ["F", "1a", 0.5655, 0.2349, 0.6089], ["F", "1a", 0.573, 0.9713, 0.8394], ["F", "1a", 0.6019, 0.6942, 0.4552], ["F", "1a", 0.6511, 0.4371, 0.3142], ["F", "1a", 0.6645, 0.9348, 0.5453], ["F", "1a", 0.7065, 0.174, 0.8752], ["F", "1a", 0.7568, 0.6334, 0.7144], ["F", "1a", 0.7626, 0.9102, 0.233], ["F", "1a", 0.7983, 0.244, 0.1051], ["F", "1a", 0.8152, 0.535, 0.0157], ["F", "1a", 0.8529, 0.8692, 0.8865], ["F", "1a", 0.8638, 0.3084, 0.5902], ["F", "1a", 0.8667, 0.1338, 0.3947], ["F", "1a", 0.914, 0.5937, 0.2555], ["F", "1a", 0.9549, 0.8435, 0.5646], ["F", "1a", 0.9722, 0.3331, 0.8182]], "relaxed_in": "r²SCAN", "starting_structure": "a calculated one from the Materials Project", "slab": {"atoms": 144, "thickness_A": 20.7, "surface_cell": {"a": 11.24, "b": 11.25, "gamma": 60.1}}}, "values": {"mean_surface_energy_J_per_m2": null, "ionisation_energy_eV": null, "electron_affinity_eV": null}, "ground_state": {"method": "r²SCAN", "program": "dft", "energy_above_hull_meV_per_atom": 0, "magnetic_order": "none"}, "notes_on_the_results": {"notes": ["As cut, the slab has an electric field inside, from a polar cut or from charge that passes between its sides, and it wasn't relaxed. Another termination of this face needn't have one. Such a field tilts a slab's levels, and makes its energy depend on its thickness. So its figures are unreliable, and none is given as a value.", "The cut breaks 13.7 Ba–F (2.63 to 3.02 Å) and 5.5 Bi–F (2.35 to 2.60 Å) bonds per nm², besides 3.6 F–F (2.82 to 2.88 Å) contacts, for the two new faces together.", "The remaining notes are on the crystal's structure and ground state.", "The ground state's band edges weren't searched for again with spin–orbit coupling, so its gap with that may be too wide."], "on_the_method": {"known_error": "None applies, since it gives no value."}}, "run_times": {"this_property": ["The learned potential PET-OMat, first guess at the structure, which DFT may not use (48 atoms): 12 s on 4 vCPUs (AMD EPYC).", "The learned potential PET-OMat, screening and relaxations of candidate slabs, 8 runs: from 11 s (at most 128 atoms) to 7.2 min (at most 200 atoms, 6 faces) on 16 vCPUs, summing to 25 min.", "r²SCAN single point, 22 runs: from 16 s (48 atoms, 3×3×3 k-mesh) to 20 min (144 atoms, 36 k-points, cell with vacuum) on 16 vCPUs, summing to 93 min.", "r²SCAN single point, 2 runs (240 atoms, 16 k-points, cell with vacuum): 15 to 22 min each on 32 vCPUs (Intel Xeon).", "r²SCAN single point with band energies, 2 runs (48 atoms, bands at 1 k-point): 15 s (8 k-points) and 24 s (12 k-points) on 16 vCPUs (Intel Xeon).", "HSE06 single point with band energies (48 atoms, 8 k-points, bands at 1 k-point): 40 s on 32 vCPUs (Intel Xeon).", "Together these used 51 vCPU-hours.", "These runs were for 10 cuts of its faces together."]}}